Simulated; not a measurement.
{"formula": "LaY2Cu", "space_group": "P4mm", "property": "relaxed structure and formation energy", "method": {"name": "r²SCAN", "program": "dft", "known_error": "On alloys and other crystals with few anions or none in our tests, it missed measured formation enthalpies by 0.05 eV per atom and volumes by 1.5% on average. Its competing phases and elements may have used any of our builds. Put on one zero, their energies agreed within 0.13 meV per atom in nine of ten, but about one magnetic run in fifty ended in another state."}, "notes": ["A learned potential took the relaxation's first steps, and DFT finished it. No distortion of lower symmetry was looked for, except any that an order of spins or orbitals brings, so the crystal may be unstable against one.", "The hull is built from a list of measured and predicted phases of these elements, in the same method. Most of those were relaxed by a learned potential and then loosely by DFT, which in a few left the potential's cell as it was.", "In our tests the cohesive energies of 22 transition metals missed by 0.4 eV per atom on average, and a compound carries its elements' errors in proportion.", "The states at the Fermi level are averaged over about 0.1 eV.", "A label such as Y1 counts that element's sites, in the structure's order.", "The formation energy is relative to double hcp La, hcp Y (ferromagnetic in r²SCAN, unlike the real metal; the moments lower that metal by about 40 meV per Y atom) and fcc Cu.", "Our list of phases has no other structure of this formula, so none was compared.", "r²SCAN can give a metal moments that are too large, or that the real one lacks, and can choose the wrong order."], "values": {"formation_energy_eV_per_atom": -0.042, "energy_above_hull_meV_per_atom": 80, "cohesive_energy_eV_per_atom": 4.06, "band_gap_eV": 0.0, "states_at_fermi_level_per_eV_per_atom": 0.87, "unenhanced_sommerfeld_coefficient_mJ_per_K2_per_mol_of_atoms": 2.04, "density_g_per_cm3": 5.48, "volume_Å3_per_atom": 28.83, "magnetic_order": "ferromagnetic", "kind_of_order_is_decided_in_this_method": true, "net_moment_μB_per_formula_unit": 1.59, "dimensions_of_bonding": 3, "is_polar": true, "nearest_neighbours_Å": {"Y–Cu": 2.95, "La–Cu": 3.21, "Y–Y": 3.58}, "neighbours": {"La": "4 Cu at 3.21 Å, 5 Y (1 at 3.45 and 4 at 3.88 Å) and 4 La at 3.60 Å", "Y1": "4 Cu at 2.95 Å, 1 La at 3.45 Å and 8 Y (4 at 3.58 and 4 at 3.60 Å)", "Y2": "8 Y (4 at 3.58 and 4 at 3.60 Å) and 4 La at 3.88 Å", "Cu": "4 Y at 2.95 Å and 4 La at 3.21 Å"}, "shortest_distances_of_other_pairs_Å": {"Cu–Cu": 3.6}, "lowest_mixture_of_other_formulas": [{"formula": "YCu", "space_group": "Pnma", "share_of_atoms": 0.5, "formation_energy_eV_per_atom": -0.242, "structure_is_from": "the Materials Project"}, {"formula": "La", "share_of_atoms": 0.25}, {"formula": "Y", "share_of_atoms": 0.25}], "energy_above_that_mixture_meV_per_atom": 80}, "structure": {"cell": {"a": 3.6, "c": 8.898}, "sites": [["La", "1a", 0, 0, 0], ["Y", "1a", 0, 0, 0.3878], ["Y", "1b", 0.5, 0.5, 0.6714], ["Cu", "1b", 0.5, 0.5, 0.2198]], "relaxed_in": "r²SCAN", "before_relaxation": {"source": "a calculated one from the Alexandria database", "space_group": "P4mm", "cell": {"a": 3.6, "c": 8.76}, "sites": [["La", "1a", 0, 0, 0], ["Y", "1a", 0, 0, 0.398], ["Y", "1b", 0.5, 0.5, 0.6904], ["Cu", "1b", 0.5, 0.5, 0.2205]]}}, "run_times": {"relaxation_and_ground_state": ["The learned potential PET-MAD, first guess at the structure, which DFT may not use (4 atoms): 8 s on 4 vCPUs (Intel Xeon).", "r²SCAN single point, 9 runs: from 14 s (4 atoms, 294 k-points, light settings) to 2.8 min (8 atoms, 144 k-points, spin-polarised, light settings) on 4 vCPUs (Intel Xeon), summing to 7.1 min.", "r²SCAN single point, 5 runs (spin-polarised): from 33 s (16 atoms, 98 k-points, light settings) to 2.1 min (16 atoms, 484 k-points) on 16 vCPUs (Intel Xeon), summing to 5.2 min.", "r²SCAN relaxation (4 atoms, 324 k-points, spin-polarised, 6 steps): 41 s on 4 vCPUs (Intel Xeon).", "r²SCAN relaxation, 3 runs (spin-polarised): from 57 s (16 atoms, 96 k-points, 6 steps) to 90 s (4 atoms, 1,960 k-points, 5 steps) on 16 vCPUs, summing to 3.5 min.", "r²SCAN single point, 2 runs (8 atoms, spin-polarised, light settings): 35 s (150 k-points) and 41 s (147 k-points) on 4 vCPUs (Intel Xeon).", "r²SCAN single point with band energies (4 atoms, 1,936 k-points, bands at 186 k-points, spin-polarised): 43 s on 16 vCPUs (Intel Xeon).", "Together these used 3.1 vCPU-hours."]}}